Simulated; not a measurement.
{"material": "amorphous SiO₂/largely crystalline HfO₂ with an oxide layer of 50% Ra and 50% Zr, at 10.9×10¹⁴ cations/cm²", "family": "thinner and thicker dipole layers between amorphous silica and largely crystalline hafnia", "design": {"dopant": "Ra", "codopant": "Zr", "share": 50, "cations": 12}, "added_cations_1e14_per_cm2": {"Ra": 5.44, "Zr": 5.44}, "method": "Learned potentials made this structure. NEP89 quenched the two films, and PET-MAD relaxed them, and then, with every mass set to 25 u, melted the middle of the stack at 5000 K, held it at 3200 K for 4.5 ps, cooled it to 1400 K in 9 ps and then to 100 K, and relaxed it. r²SCAN at 500 eV (PAW, Γ point, dipole correction) then relaxed it for up to 12 steps, towards 0.12 eV/Å. Atoms tagged 0 stayed where the potentials put them, and those tagged 2 moved as one body. The undoped stacks' and crystalline oxides' values were calculated beforehand in the DFT code, with the same PAW files. A threshold shift is the vacuum step of a blank, which is the same stack with a layer of HfO₂, less this stack's. The blank's layer has as many cations as this one. What HSE06 adds to the blank is taken from a blank with eight. No cell was tested for whether bonds still join the silica to the hafnia.", "check_against_measurements": "At this dose the method failed its check. With La, Al and Y, mean shifts from the blank were 0.37 V off, where predicting no shift gives 0.29, though the three came out in the measured order. From the stack with no layer, which wasn't the check's zero, they were 0.20 V off. The measured values were interpolated or scaled from other doses, and the other elements and quantities are unchecked at this one. No measured shift was compared for Ra. No measured shift was compared for Zr.", "limits": "There is no silicon channel, gate metal or fixed charge, and the layer was put at the interface by hand. The potentials have no explicit long-range electrostatics. PET-MAD's energies favour large dipoles more than r²SCAN's do, so it probably exaggerates differences between layers. The slab's free faces can set its gap. The melt's height is fixed by an assumed volume for each oxide, which the added thickness mostly repeats.", "note": "This is one small glass. Its step scatters from glass to glass by 0.6 to 1.2 V, depending on the layer, so only the mean of many is a prediction. A state's shares are as the DFT code divides it among the atoms, and another division would give other shares.", "zero_of_the_shifts": "The blank only adds HfO₂ to HfO₂, which should shift nothing, yet its vacuum step lies 0.41 ± 0.05 V from that of the stack with no layer, for an unknown cause. So the zero of these shifts is unsure by about that much, and those from the blank were mostly more negative than the measured ones.", "threshold_shift_of_all_cells_V": {"mean": -0.946, "standard_error": 0.072, "cells": 127, "mean_from_the_stack_with_no_layer": -0.534}, "r2SCAN": {"vacuum_step_hafnia_less_silica_eV": -0.946, "slab_gap_eV": 3.508, "highest_filled_state_shares": {"Si": 0.0, "O": 0.95, "Hf": 0.04, "Zr": 0.01, "Ra": 0.0}, "lowest_empty_state_shares": {"Si": 0.01, "O": 0.48, "Hf": 0.07, "Zr": 0.02, "Ra": 0.41}, "threshold_shift_V": -0.558, "largest_force_left_eV_per_angstrom": 0.053, "dopants": {"Ra": {"effective_coordination_number": 5.81, "oxygen_bond_angstrom": 2.783, "share_of_its_oxygens_on_Si": 0.38, "share_of_its_oxygens_on_Hf": 0.41}, "Zr": {"effective_coordination_number": 4.87, "oxygen_bond_angstrom": 2.042, "share_of_its_oxygens_on_Si": 0.42, "share_of_its_oxygens_on_Hf": 0.35}}, "Si_O_Si_bridges": 42, "oxygens_on_one_Si": 12, "O_O_bonds": 0}, "structure_from_the_learned_potentials": {"cell_angstrom": [10.5, 10.5, 31.0], "elements": "Si O Si O O O O O O Si O O Si O O O Si O O O Si O O O Si O O O O O Si O Si Si Si Si Si Si O O O O O Si Si O O O Si O O Si O Si Si O O Si O Si O O O O Si O O O O O Si O O Hf O O O O O O O O Hf Hf O Hf O O Hf O O O O O O O O O Hf Hf Hf Hf Hf Hf Hf O Hf O O O O O Hf Hf Hf Hf O O O Hf O O O Hf O O O Hf O O O O O Hf Hf O O O O Hf O Hf O O Zr O Ra O Ra O O Zr O O O Ra O Zr O Ra O Ra O Zr Ra Zr O O Zr O O O O O", "tags": "001010011000010001111111000001010000111000110110110101100110010001101110211221221112112121212112221212111221111211212211222211222212122112121221111111111111111111111111111111", "positions_angstrom": [[4.132, 8.754, 5.865], [2.688, 8.373, 5.164], [10.333, 8.778, 12.759], [7.721, 10.191, 6.227], [9.236, 8.726, 11.565], [3.812, 10.216, 6.473], [1.936, 1.716, 5.984], [5.166, 3.32, 10.911], [5.412, 7.629, 11.696], [5.612, 3.394, 6.577], [0.353, 2.418, 8.074], [10.269, 0.332, 6.58], [8.254, 7.881, 8.401], [9.485, 2.668, 10.289], [8.756, 3.938, 7.836], [3.432, 5.638, 8.284], [9.342, 2.672, 8.667], [1.958, 0.32, 10.475], [3.766, 5.578, 11.555], [7.438, 4.063, 10.396], [4.622, 6.661, 10.684], [5.604, 5.698, 9.77], [0.548, 10.21, 12.768], [1.402, 6.427, 9.981], [0.407, 1.832, 6.535], [3.043, 1.366, 8.253], [9.001, 9.326, 8.384], [4.945, 4.82, 6.154], [0.233, 7.231, 5.485], [7.147, 1.594, 11.11], [9.237, 6.753, 5.924], [3.671, 7.64, 9.785], [8.638, 3.799, 6.209], [2.546, 6.866, 8.909], [3.883, 5.871, 6.729], [1.753, 7.31, 6.011], [0.7, 6.25, 11.432], [8.194, 2.863, 11.242], [4.504, 0.906, 10.444], [9.83, 2.774, 5.708], [2.514, 5.866, 5.833], [5.71, 3.415, 8.182], [2.641, 2.883, 10.289], [1.967, 0.232, 12.098], [7.04, 8.724, 6.008], [3.461, 3.893, 13.917], [4.258, 6.976, 14.228], [8.46, 1.379, 8.189], [5.956, 4.135, 9.669], [8.283, 1.098, 14.49], [4.424, 7.41, 6.754], [8.53, 7.284, 11.291], [5.634, 8.903, 5.203], [7.909, 7.927, 14.104], [8.733, 2.675, 14.477], [9.16, 6.843, 7.546], [8.917, 5.226, 5.496], [3.01, 1.398, 9.835], [7.79, 7.418, 9.878], [3.354, 1.25, 6.685], [6.888, 8.104, 7.529], [0.867, 7.535, 12.478], [7.098, 3.296, 5.912], [4.581, 2.198, 6.173], [8.854, 0.055, 7.339], [2.223, 1.727, 12.682], [5.362, 1.585, 12.936], [1.863, 7.658, 7.63], [7.83, 6.935, 12.76], [9.461, 8.507, 14.144], [5.535, 1.757, 11.33], [8.114, 7.74, 5.261], [9.275, 1.61, 25.782], [6.929, 1.52, 20.109], [8.201, 5.132, 22.149], [6.466, 1.608, 25.832], [9.276, 5.113, 25.78], [7.105, 8.589, 18.22], [1.536, 3.359, 24.021], [4.031, 8.609, 25.783], [2.948, 8.633, 22.218], [0.423, 10.231, 20.011], [1.642, 8.635, 20.668], [0.07, 10.357, 25.409], [7.814, 3.408, 20.301], [4.227, 3.482, 21.747], [4.026, 1.615, 25.778], [5.521, 5.192, 22.085], [7.903, 1.61, 24.309], [5.423, 1.811, 21.523], [4.067, 6.858, 23.823], [0.475, 7.008, 20.047], [9.282, 8.611, 25.783], [5.394, 2.046, 18.68], [1.113, 4.934, 12.243], [4.023, 5.113, 25.784], [6.465, 5.108, 25.834], [4.061, 3.366, 23.823], [6.8, 5.193, 20.496], [5.32, 6.86, 25.409], [6.937, 8.571, 20.453], [2.654, 5.111, 24.307], [9.451, 3.218, 21.628], [9.554, 6.78, 21.664], [4.372, 6.928, 21.726], [6.786, 3.36, 24.02], [0.073, 6.86, 25.405], [2.995, 7.081, 20.178], [5.72, 10.238, 20.073], [8.139, 1.525, 22.054], [0.216, 1.519, 21.993], [9.312, 3.358, 23.826], [1.802, 5.398, 20.339], [1.588, 1.508, 20.406], [7.903, 5.11, 24.309], [4.356, 10.436, 21.706], [9.315, 10.358, 23.825], [1.216, 5.11, 25.83], [8.21, 6.776, 20.15], [9.542, 10.353, 21.726], [1.216, 1.609, 25.836], [6.472, 8.611, 25.835], [6.789, 10.359, 24.017], [5.315, 3.36, 25.407], [7.924, 1.942, 18.079], [5.478, 8.64, 21.948], [6.791, 6.861, 24.022], [5.323, 10.358, 25.407], [1.539, 10.36, 24.021], [4.066, 10.356, 23.826], [8.235, 10.341, 20.092], [9.316, 6.861, 23.823], [4.463, 3.776, 16.768], [2.658, 8.611, 24.309], [2.652, 1.61, 24.31], [2.948, 1.534, 22.134], [2.932, 5.266, 22.11], [1.542, 6.862, 24.015], [10.47, 2.725, 19.85], [0.066, 3.358, 25.409], [2.97, 10.245, 20.202], [7.907, 8.61, 24.31], [1.222, 8.608, 25.832], [5.708, 6.939, 20.035], [6.585, 6.865, 17.357], [2.583, 3.37, 20.482], [9.264, 10.234, 17.657], [4.933, 4.212, 19.926], [9.771, 4.025, 17.772], [0.154, 4.96, 21.496], [4.6, 9.987, 14.824], [2.744, 3.854, 12.025], [4.765, 7.148, 17.054], [0.187, 8.596, 22.036], [7.551, 7.125, 15.471], [5.935, 4.963, 13.496], [7.035, 4.966, 18.008], [4.568, 8.595, 13.312], [9.618, 6.114, 11.116], [2.768, 1.761, 15.118], [2.095, 4.845, 18.39], [2.768, 5.865, 15.828], [8.51, 3.158, 12.822], [6.314, 0.557, 14.394], [4.483, 9.856, 17.794], [3.611, 3.334, 18.554], [2.384, 1.757, 18.375], [8.182, 8.59, 22.095], [6.422, 2.99, 17.128], [7.536, 3.487, 15.325], [10.134, 2.93, 15.211], [5.858, 1.31, 16.117], [3.035, 9.63, 12.59], [6.8, 9.086, 13.805]]}, "structure_after_r2SCAN": {"cell_angstrom": [10.5, 10.5, 31.0], "elements": "Si O Si O O O O O O Si O O Si O O O Si O O O Si O O O Si O O O O O Si O Si Si Si Si Si Si O O O O O Si Si O O O Si O O Si O Si Si O O Si O Si O O O O Si O O O O O Si O O Hf O O O O O O O O Hf Hf O Hf O O Hf O O O O O O O O O Hf Hf Hf Hf Hf Hf Hf O Hf O O O O O Hf Hf Hf Hf O O O Hf O O O Hf O O O Hf O O O O O Hf Hf O O O O Hf O Hf O O Zr O Ra O Ra O O Zr O O O Ra O Zr O Ra O Ra O Zr Ra Zr O O Zr O O O O O", "tags": "001010011000010001111111000001010000111000110110110101100110010001101110211221221112112121212112221212111221111211212211222211222212122112121221111111111111111111111111111111", "positions_angstrom": [[4.132, 8.754, 5.865], [2.688, 8.373, 5.164], [10.372, 8.882, 12.709], [7.721, 10.191, 6.227], [9.283, 8.812, 11.506], [3.812, 10.216, 6.473], [1.936, 1.716, 5.984], [5.159, 3.427, 10.846], [5.506, 7.775, 11.511], [5.612, 3.394, 6.577], [0.353, 2.418, 8.074], [10.269, 0.332, 6.58], [8.254, 7.881, 8.401], [9.492, 2.7, 10.274], [8.756, 3.938, 7.836], [3.432, 5.638, 8.284], [9.342, 2.672, 8.667], [1.962, 0.381, 10.475], [3.837, 5.688, 11.457], [7.447, 4.143, 10.388], [4.686, 6.76, 10.584], [5.649, 5.785, 9.641], [0.597, 10.303, 12.768], [1.407, 6.457, 9.976], [0.407, 1.832, 6.535], [3.043, 1.366, 8.253], [9.001, 9.326, 8.384], [4.945, 4.82, 6.154], [0.233, 7.231, 5.485], [7.135, 1.668, 11.02], [9.237, 6.753, 5.924], [3.68, 7.7, 9.698], [8.638, 3.799, 6.209], [2.546, 6.866, 8.909], [3.883, 5.871, 6.729], [1.753, 7.31, 6.011], [0.712, 6.319, 11.435], [8.195, 2.919, 11.203], [4.507, 0.983, 10.396], [9.83, 2.774, 5.708], [2.514, 5.866, 5.833], [5.71, 3.415, 8.182], [2.642, 2.967, 10.207], [2.016, 0.337, 12.103], [7.04, 8.724, 6.008], [3.493, 4.088, 13.789], [4.494, 7.174, 14.048], [8.46, 1.379, 8.189], [5.975, 4.217, 9.626], [8.317, 1.242, 14.618], [4.424, 7.41, 6.754], [8.555, 7.37, 11.283], [5.634, 8.903, 5.203], [7.921, 8.101, 14.035], [8.863, 2.78, 14.42], [9.16, 6.843, 7.546], [8.917, 5.226, 5.496], [2.996, 1.462, 9.826], [7.808, 7.439, 9.874], [3.354, 1.25, 6.685], [6.888, 8.104, 7.529], [0.902, 7.635, 12.433], [7.098, 3.296, 5.912], [4.581, 2.198, 6.173], [8.854, 0.055, 7.339], [2.27, 1.848, 12.613], [5.349, 1.768, 12.84], [1.863, 7.658, 7.63], [7.834, 7.061, 12.733], [9.501, 8.62, 14.098], [5.529, 1.869, 11.245], [8.114, 7.74, 5.261], [9.477, 2.06, 25.419], [7.13, 1.931, 19.787], [8.392, 5.586, 21.793], [6.668, 2.057, 25.469], [9.478, 5.562, 25.416], [7.161, 9.067, 17.89], [1.738, 3.809, 23.657], [4.233, 9.058, 25.42], [3.141, 9.075, 21.866], [0.602, 10.674, 19.664], [1.814, 9.075, 20.337], [0.272, 10.807, 25.045], [8.01, 3.842, 19.971], [4.42, 3.923, 21.395], [4.228, 2.065, 25.415], [5.722, 5.64, 21.73], [8.105, 2.059, 23.946], [5.608, 2.272, 21.212], [4.269, 7.308, 23.46], [0.63, 7.454, 19.712], [9.484, 9.06, 25.419], [5.494, 2.525, 18.438], [1.149, 5.017, 12.24], [4.225, 5.562, 25.42], [6.667, 5.558, 25.47], [4.263, 3.816, 23.46], [6.999, 5.614, 20.12], [5.522, 7.309, 25.046], [7.114, 9.03, 20.079], [2.856, 5.56, 23.944], [9.646, 3.679, 21.267], [9.722, 7.238, 21.308], [4.552, 7.339, 21.35], [6.988, 3.809, 23.656], [0.275, 7.309, 25.041], [3.143, 7.495, 19.854], [5.903, 10.709, 19.779], [8.332, 1.956, 21.692], [0.398, 1.964, 21.64], [9.514, 3.808, 23.462], [1.941, 5.825, 20.002], [1.755, 1.956, 20.055], [8.105, 5.559, 23.945], [4.533, 10.883, 21.351], [9.517, 10.807, 23.462], [1.418, 5.56, 25.467], [8.367, 7.23, 19.808], [9.731, 10.79, 21.351], [1.418, 2.058, 25.473], [6.674, 9.06, 25.471], [6.991, 10.808, 23.654], [5.517, 3.809, 25.043], [7.988, 2.272, 17.832], [5.658, 9.043, 21.564], [6.993, 7.31, 23.659], [5.525, 10.807, 25.044], [1.741, 10.809, 23.657], [4.268, 10.806, 23.463], [8.42, 10.744, 19.745], [9.518, 7.31, 23.459], [4.657, 4.351, 16.514], [2.86, 9.06, 23.946], [2.854, 2.06, 23.946], [3.128, 1.976, 21.783], [3.11, 5.704, 21.768], [1.744, 7.311, 23.652], [10.685, 3.245, 19.533], [0.268, 3.808, 25.046], [3.142, 10.685, 19.875], [8.109, 9.059, 23.947], [1.424, 9.058, 25.469], [5.883, 7.364, 19.599], [6.464, 7.282, 17.28], [2.766, 3.803, 20.151], [9.308, 10.626, 17.243], [5.045, 4.73, 19.596], [9.864, 4.421, 17.411], [0.336, 5.428, 21.204], [4.759, 10.146, 14.759], [2.791, 3.965, 11.946], [4.678, 7.64, 16.889], [0.383, 9.044, 21.709], [7.499, 7.349, 15.386], [5.977, 5.052, 13.444], [7.128, 5.353, 17.822], [4.756, 8.78, 13.155], [9.63, 6.185, 11.133], [2.768, 2.053, 15.088], [2.173, 5.263, 18.056], [2.786, 6.22, 15.542], [8.536, 3.167, 12.773], [6.316, 0.802, 14.303], [4.564, 10.388, 17.542], [3.746, 3.823, 18.236], [2.546, 2.201, 18.021], [8.371, 9.037, 21.741], [6.528, 3.414, 16.908], [7.809, 3.777, 15.226], [10.324, 2.958, 15.051], [5.721, 1.871, 15.805], [3.093, 9.743, 12.596], [6.917, 9.32, 13.636]]}, "run_times": ["melt and quench of 2 cells with the learned potential PET-MAD, 64 runs (174 atoms): 2,303 to 6,166 s each on 4 vCPUs (AMD EPYC, Intel Xeon).", "r²SCAN relaxation, 127 runs (174 atoms): 258 to 2,136 s each on 16 vCPUs (AMD EPYC, Intel Xeon).", "HSE06 single point, 4 runs (174 atoms): 678 to 1,135 s each on 16 vCPUs (AMD EPYC)."]}